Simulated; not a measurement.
{"formula": "C2H5N9O", "space_group": "P2_1/c", "property": "relaxed structure and formation energy", "method": {"name": "r²SCAN+rVV10", "program": "dft", "known_error": "On molecular and organic crystals with hydrogen in our tests, none with a Hubbard U, it put 14 formation energies 0.1 eV per atom below their measured enthalpies, and made volumes 5% too small, on average. Its competing phases and elements may have used any of our builds. Put on one zero, their energies agreed within 0.13 meV per atom in nine of ten, but about one magnetic run in fifty ended in another state."}, "notes": ["The hull is built from a list of measured and predicted phases of these elements, in the same method. Most of those were relaxed by a learned potential and then loosely by DFT, which in a few left the potential's cell as it was.", "The formation energy leaves out zero-point energy, which matters with so much hydrogen, and in our tests those of compounds rich in N–H bonds lay 0.06 to 0.19 eV per atom below their measured enthalpies.", "The cohesive energy is relative to free atoms, and not to free molecules.", "An organic compound can lie far above the hull and still keep, since its bonds change only over high barriers.", "The groups are judged by their atoms' distances, and leave out bonds to metals.", "A label such as C1 counts that element's sites, in the structure's order.", "The formation energy is relative to graphite, H₂ molecules, O₂ molecules and N₂ molecules.", "Our list of phases has no other structure of this formula, so none was compared.", "In a crystal of molecules, the gap in r²SCAN+rVV10 was typically 35 to 45% narrower than by G₀W₀ in our tests."], "structure": {"cell": {"a": 9.255, "b": 10.466, "c": 6.559, "beta": 90.31}, "sites": [["C", "4e", 0.1594, 0.1317, 0.4359], ["C", "4e", 0.3307, 0.5236, 0.8289], ["H", "4e", 0.1235, 0.561, 0.9372], ["H", "4e", 0.1368, 0.6413, 0.3759], ["H", "4e", 0.2851, 0.5689, 0.3211], ["H", "4e", 0.3136, 0.7324, 0.8007], ["H", "4e", 0.3432, 0.2502, 0.3563], ["O", "4e", 0.2265, 0.6456, 0.2981], ["N", "4e", 0.0305, 0.1664, 0.5048], ["N", "4e", 0.0337, 0.2049, 1.0128], ["N", "4e", 0.1562, 0.1603, 0.955], ["N", "4e", 0.1982, 0.0093, 0.3995], ["N", "4e", 0.2382, 0.2376, 0.406], ["N", "4e", 0.3722, 0.6437, 0.7903], ["N", "4e", 0.4383, 0.056, 0.2877], ["N", "4e", 0.454, 0.0198, 0.7773], ["N", "4e", 0.4914, 0.1382, 0.7767]], "relaxed_in": "r²SCAN+rVV10", "before_relaxation": {"source": "a measured one from the Crystallography Open Database", "space_group": "P2_1/c", "cell": {"a": 9.367, "b": 10.531, "c": 6.808, "beta": 90.42}, "sites": [["C", "4e", 0.16, 0.1267, 0.4269], ["C", "4e", 0.3301, 0.5315, 0.8338], ["H", "4e", 0.1354, 0.5562, 0.932], ["H", "4e", 0.135, 0.63, 0.414], ["H", "4e", 0.275, 0.565, 0.352], ["H", "4e", 0.325, 0.7287, 0.826], ["H", "4e", 0.337, 0.2364, 0.352], ["O", "4e", 0.2308, 0.6363, 0.3553], ["N", "4e", 0.0336, 0.1636, 0.4908], ["N", "4e", 0.04, 0.207, 0.995], ["N", "4e", 0.1624, 0.1664, 0.9382], ["N", "4e", 0.1978, 0.0034, 0.3992], ["N", "4e", 0.2409, 0.2291, 0.3941], ["N", "4e", 0.3726, 0.651, 0.8106], ["N", "4e", 0.4336, 0.0474, 0.2854], ["N", "4e", 0.4572, 0.0292, 0.7705], ["N", "4e", 0.4919, 0.1474, 0.7566]]}}, "values": {"formation_energy_eV_per_atom": -0.058, "energy_above_hull_meV_per_atom": 263, "cohesive_energy_eV_per_atom": 4.36, "band_gap_eV": 4.14, "gap_is_direct": false, "least_direct_gap_eV": 4.19, "density_g_per_cm3": 1.79, "volume_Å3_per_atom": 9.34, "magnetic_order": "none", "covalent_groups_of_non_metals_per_formula_unit": {"C2H3N9": 1, "H2O": 1}, "dimensions_of_bonding": 0, "is_polar": false, "nearest_neighbours_Å": {"H–O": 0.98, "H–N": 1.03, "N–N": 1.29, "C–N": 1.33}, "neighbours": {"C1 and C2": "3 N at 1.33 to 1.36 Å", "H1 and H5": "1 N at 1.03 to 1.04 Å, facing 1 N at 1.84 to 1.88 Å (N–H···N 149 to 171°)", "H2 and H3": "1 O at 0.98 Å, facing 1 N at 1.84 to 1.87 Å (O–H···N 149 to 156°)", "H4": "1 N at 1.08 Å, facing 1 O at 1.51 Å (N–H···O 175°)", "O": "2 H at 0.98 Å (111° apart)", "N1 and N7": "1 C at 1.33 Å and 1 N at 1.34 to 1.35 Å (C–N–N 105°)", "N2, N3, N8 and N9": "2 N at 1.29 to 1.35 Å (106 to 112° apart)", "N4": "1 H at 1.04 Å and 2 C at 1.35 and 1.36 Å (C–N–C 123°)", "N5 and N6": "1 H at 1.03 to 1.08 Å, 1 C at 1.34 Å and 1 N at 1.34 to 1.35 Å (C–N–N 107 to 108°)"}, "lowest_mixture_of_other_formulas": [{"formula": "N2", "space_group": "P4_2/mnm", "share_of_atoms": 0.353, "formation_energy_eV_per_atom": -0.047, "structure_is_from": "the Materials Project"}, {"formula": "NH4CH2O2N", "space_group": "Ibam", "share_of_atoms": 0.324, "formation_energy_eV_per_atom": -0.731, "structure_is_from": "the Materials Project"}, {"formula": "C3H6N6", "space_group": "P2_1/c", "share_of_atoms": 0.294, "formation_energy_eV_per_atom": -0.23}, {"formula": "C", "share_of_atoms": 0.029}], "energy_above_that_mixture_meV_per_atom": 263}, "measured": ["The calculation began from the structure of COD 7202384 (doi:10.1039/b811273h).", "Measured: volume 9.88 Å³/atom (200 K, diffraction)."], "notes_on_the_results": {"notes": ["DFT reaches this structure both by itself and after a learned potential has taken the relaxation's first steps. No distortion of lower symmetry was looked for, except any that an order of spins or orbitals brings, so the crystal may be unstable against one.", "Its volume ends 5% smaller than in the measured structure from which it began. The calculation leaves out thermal and zero-point expansion.", "Through its 3 N, each C shares a corner with 1 C (C–N–C 123°). That count leaves out O.", "The strongest bonds, judged by their lengths, form separate C₂H₃N₉ and H₂O groups, and the shortest contact between those is H–O at 1.51 Å. Between atoms other than H it is O–N at 2.59 Å.", "No moments survive from a start with parallel spins.", "The band gap is indirect, from the zone-boundary point k = (0.5, 0, 0) to a point near k = (0, 0.21, 0). The least direct gap lies at a point near k = (0.22, 0.11, −0.07). Here k is in the reciprocal axes of the conventional cell."]}, "run_times": {"relaxation_and_ground_state": ["The learned potential PET-MAD, first guess at the structure, which DFT may not use (68 atoms): 25 s on 4 vCPUs (Intel Xeon).", "r²SCAN+rVV10 single point, 2 runs (68 atoms, 16 k-points, spin-polarised): 15 to 18 s each on 16 vCPUs (Intel Xeon).", "r²SCAN+rVV10 relaxation, 5 runs (68 atoms): from 10 s (16 k-points, 2 steps) to 74 s (16 k-points, 14 steps) on 16 vCPUs, summing to 2.8 min.", "r²SCAN+rVV10 single point with band energies, 3 runs (68 atoms, 16 k-points): from 8 s (bands at 9 k-points) to 47 s (bands at 69 k-points) on 16 vCPUs, summing to 71 s.", "Together these used 74 vCPU-minutes."]}}